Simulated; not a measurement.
{"formula": "Cs3HI2", "space_group": "P-3m1", "property": "spin–orbit splittings at the band edges", "method": {"name": "r²SCAN with spin–orbit coupling", "program": "dft", "known_error": "In our tests on 11 semiconductors with no atom heavier than tellurium, r²SCAN's split-off energies were typically 5% under the measured ones (in Carrier and Wei, arXiv:cond-mat/0403409), while its gaps are usually too narrow, and its spin splittings have had only one test against measurement (Sakano et al., arXiv:1205.3005)."}, "notes": ["The bands, and so the gap, were made self-consistent with spin–orbit coupling, with no atom moved.", "The crystal has an inversion, which with time reversal keeps every level twofold, so no band's spins are split.", "The remaining notes are on the crystal's structure and ground state.", "The gap in r²SCAN+rVV10 is typically 20 to 30% too narrow, by our tests."], "structure": {"cell": {"a": 5.091, "c": 12.652}, "sites": [["Cs", "1a", 0, 0, 0], ["Cs", "2d", "1/3", "2/3", 0.378], ["H", "1b", 0, 0, 0.5], ["I", "2d", "1/3", "2/3", 0.8105]], "relaxed_in": "r²SCAN+rVV10", "starting_structure": "a calculated one from the Open Quantum Materials Database"}, "values": {"r²SCAN_gap_without_the_coupling_eV": 3.47, "r²SCAN_gap_with_the_coupling_eV": 3.47, "valence_top_at": "L", "conduction_bottom_at": "A", "valence_spin_splitting_meV": 0, "valence_spin_splitting_coefficient_α_eV_Å": 0, "conduction_spin_splitting_meV": 0, "conduction_spin_splitting_coefficient_α_eV_Å": 0}, "ground_state": {"method": "r²SCAN+rVV10", "program": "dft", "energy_above_hull_meV_per_atom": 58, "magnetic_order": "none"}, "notes_on_the_results": {"notes": ["Without the coupling, neither edge is a threefold level that lies clear of the other bands, so no split-off energy is given."]}, "run_times": {"this_property": ["r²SCAN single point, 2 runs (6 atoms): 5 s (50 k-points) and 8 s (144 k-points) on 4 vCPUs (Intel Xeon).", "r²SCAN single point with band energies, 2 runs (6 atoms, 50 k-points): 10 s (bands at 42 k-points) and 13 s (bands at 53 k-points) on 4 vCPUs (Intel Xeon).", "r²SCAN+SOC single point with band energies (6 atoms, 50 k-points, with a search for the band edges over many further k-points): 5 s on 16 vCPUs (Intel Xeon).", "Together these used 3.7 vCPU-minutes."]}}